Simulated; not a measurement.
{"formula": "CoBr2", "space_group": "P-3m1", "property": "relaxed structure and ground state", "method": {"name": "r²SCAN+rVV10", "program": "dft", "in_general": "The crystal is relaxed with density functional theory in a plane-wave PAW code, using r²SCAN+rVV10, with spin. That is r²SCAN, a meta-GGA functional, with the nonlocal rVV10 term for dispersion forces. DFT starts from a learned potential's guess (PET-MAD or PET-OMat) where that lies near the starting structure, and from the starting structure too where the guess goes far. A few collinear magnetic orders are tried wherever a moment survives, and the relaxation keeps the starting symmetry unless such an order lowers it. All this is at 0 K, for perfectly ordered crystals, without zero-point energy, spin–orbit coupling or a Hubbard U."}, "structure": {"cell": {"a": 3.719, "c": 6.061}, "sites": [["Co", "1a", 0, 0, 0], ["Br", "2d", "1/3", "2/3", 0.2353]], "relaxed_in": "r²SCAN+rVV10", "starting_structure": "a calculated one from the Materials Project", "before_relaxation": {"space_group": "P-3m1", "cell": {"a": 3.743, "c": 6.413}, "sites": [["Co", "1a", 0, 0, 0], ["Br", "2d", "1/3", "2/3", 0.222]]}}, "values": {"volume_Å3_per_atom": 24.2, "density_g_per_cm3": 5.0, "formation_energy_eV_per_atom": -0.627, "cohesive_energy_eV_per_atom": 3.28, "band_gap_eV": 1.48, "least_direct_gap_eV": 1.55, "magnetic_order": "antiferromagnetic", "net_spin_moment_μB_per_formula_unit": 0.0, "largest_atomic_spin_moment_μB": 2.58}, "measured": ["Measured at an unlisted temperature: a = 3.728 Å and c = 6.169 Å (Wilkinson et al., Physical Review, 1959; COD 9016149). The relaxed volume is 2.2% smaller. Only the cell is compared, since that entry's coordinates are uncertain."], "notes_on_the_results": {"notes": ["Relaxed CoBr₂: space group P-3m1, 3 atoms in the primitive cell, 24.20 Å³ per atom, 5.00 g/cm³", "Neighbours: Co has 6 Br at 2.58 Å [CoBr₆ octahedron]. Br has 3 Co at 2.58 Å. The shortest Co–Co distance is 3.72 Å.", "The strongest bonds, judged by their lengths, form layers, and the shortest contact between those is Br–Br at 3.86 Å.", "Formation energy: −0.627 eV per atom, from ferromagnetic fcc Co (space group Fm-3m, lower in r²SCAN+rVV10 than its usual form) and solid Br₂ (space group Cmce).", "Magnetism: antiferromagnetic, with no net moment. Spins are parallel out to 3.72 Å, and opposed in all of the Co–Co pairs at 6.06 Å and in none at 6.44 Å. The spins form alternating (001) layers, 6.1 Å apart. The moments within atomic spheres, whose radii are about 0.4 of each atom's shortest bond and so grow with it, are Co ±2.58, Br ±0.14 μB.", "This is the lowest state found from seven collinear starts. On the structure relaxed from parallel spins, rougher runs with fewer k-points give the states these energies in meV per Co, by the share of Co–Co pairs that are opposed: this order (none at 3.72 Å, all at 6.09 Å and none at 6.44 Å), −4.4; parallel, 0; 2/3 at 3.72 Å, all at 6.09 Å and 1/3 at 6.44 Å, +1.1; 2/3 at 3.72 Å, none at 6.09 Å and 1/3 at 6.44 Å, +1.6. With each relaxed and with the full k-points, this state lies 4.6 meV per Co below parallel spins. The list leaves out further states, from +4.6 up.", "Band gap (r²SCAN+rVV10): 1.48 eV, indirect. The least direct gap is 1.55 eV. That is in the zone of the magnetic cell, which is twice as large as the crystal's primitive cell and folds its bands."]}, "run_times": {"this_calculation": ["r²SCAN+rVV10 single point, 10 runs: from 2 s (3 atoms, 108 k-points, light settings) to 30 s (12 atoms, 48 k-points, spin-polarised, light settings) on 4 vCPUs (Intel Xeon), summing to 2.0 min.", "r²SCAN+rVV10 relaxation, 2 runs (3 atoms, 144 k-points, spin-polarised): 16 s (2 steps) and 64 s (11 steps) on 4 vCPUs (Intel Xeon).", "r²SCAN+rVV10 relaxation, 2 runs (spin-polarised): 19 s (6 atoms, 300 k-points, 6 steps) and 26 s (3 atoms, 600 k-points, 3 steps) on 16 vCPUs (Intel Xeon).", "r²SCAN+rVV10 single point with band energies (6 atoms, 300 k-points, bands at 61 k-points, spin-polarised): 23 s on 16 vCPUs (Intel Xeon).", "r²SCAN+rVV10 single point with band energies (6 atoms, 300 k-points, bands at 28 k-points, spin-polarised): 29 s on 4 vCPUs (Intel Xeon).", "Together these used 33 vCPU-minutes."]}}